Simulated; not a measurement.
{"formula": "Sb2Se3", "space_group": "Pnma", "property": "point defect", "of": {"defect": "N on Se's site", "site": ["Se", "4c", 0.2403, 0.25, 0.2336]}, "method": {"name": "HSE06 supercell at one k-point, with the atoms held where r²SCAN+rVV10 left them after a search in PBEsol, and corrected for its size", "program": "VASP 6.6.1, with our DFT code for the band gap and the permittivities, and pydefect 0.10.1 for the correction"}, "notes": ["Only the nearest neighbours are listed, so longer bonds may be left out.", "The remaining notes are on the crystal's structure and ground state.", "A crystal with this formula and space group has been made, but this one began from another, predicted structure, and needn't have the same arrangement of atoms.", "Without spin–orbit coupling, a narrow gap in r²SCAN+rVV10 of a compound of Sb, Te, Hg or Tl can be too wide as well as too narrow."], "caution": "Some of these results are doubtful; see the notes after them.", "structure": {"cell": {"a": 12.557, "b": 3.818, "c": 12.446}, "sites": [["Sb", "4c", 0.0339, 0.25, 0.2383], ["Sb", "4c", 0.2453, 0.25, 0.442], ["Se", "4c", 0.1109, 0.25, 0.961], ["Se", "4c", 0.2403, 0.25, 0.2336], ["Se", "4c", 0.485, 0.25, 0.8837]], "relaxed_in": "r²SCAN+rVV10", "starting_structure": "a calculated one from the Alexandria database"}, "values": {"host_band_gap_eV": 0.89}, "ground_state": {"method": "r²SCAN+rVV10", "program": "our DFT code", "energy_above_hull_meV_per_atom": 67, "magnetic_order": "none"}, "notes_on_the_results": {"notes": ["The perfect crystal gains by a distortion that a defect or a carrier set off in another calculation, so it is probably unstable at 0 K, and these numbers are for the undistorted form.", "Charges from +1 to −1 were calculated, in a supercell of 60 atoms whose images lie 11.5 Å apart. There, at one mean-value k-point, away from Γ, VASP relaxed eleven defect structures with PBEsol, and then, with r²SCAN+rVV10, the best at each charge that the defect held. A relaxation stops, often at its first step in the second functional, once it is predicted to gain under 4 meV more in the first or 8 meV in the second, and that gain is counted. One that runs out of steps may have up to 50 meV left. The size correction (after Kumagai and Oba) uses a static permittivity of 11.5 to 16.3 by axis. Of three sites it is on the one that is lowest at a charge of −1, by 0.22 and 0.31 eV in PBEsol. Its other charges were started only there, and on another site its levels may differ.", "VASP then ran HSE06 on four of the defect's structures and on the perfect cell, with the atoms held. Those are the states that were stable in r²SCAN or might become so, and the hybrid hasn't tested any other charge. The valence-band top is the perfect cell's highest level, moved by r²SCAN's step from its k-point to the true top, and the gap of 0.9 eV is HSE06's by our DFT code. These values leave out spin–orbit coupling, which narrows the ground state's gap by 0.07 eV.", "As the Fermi level rises through the gap, the defect's charge goes from +1 to −1. (+1/−1) lies 0.59 eV above the valence-band top and 0.30 eV below the conduction-band bottom. It takes more than one electron at once (negative U), and there the charge 0 lies 0.28 eV higher by a hydrogen-like estimate.", "Counting from the valence-band top, the study from r²SCAN+rVV10's energies, in the same gap, has (+1/−1) at 0.45 eV.", "At a charge of −1, it has 2 Sb at 1.97 Å, where Se had 2 Sb at 2.59 Å, and lies 0.8 Å off the site, and one Sb atom has moved 0.8 Å towards the defect's site. At a charge of +1, it has 3 Sb at 2.02 to 2.12 Å, where Se had 2 Sb at 2.59 Å, and lies 1.0 Å off the site, and 2 Sb atoms have moved 1.2 Å towards the defect's site, and two Se have formed a bond of 2.34 Å.", "The remaining notes are on the crystal's structure and ground state.", "The crystal lies 67 meV per atom above another structure of this formula, a measured one (COD 1537807) in space group Pnma too but with its atoms arranged differently."], "on_the_method": {"known_error": "Only two deep acceptors' levels were checked, which were 0.06 and 0.13 eV deeper than measured."}}, "run_times": {"this_property": ["Our DFT code, r²SCAN single point (20 atoms, 20 k-points): 20 s on 4 vCPUs (AMD EPYC).", "Our DFT code, r²SCAN single point (20 atoms, 90 k-points): 13 s on 16 vCPUs (AMD EPYC).", "Our DFT code, r²SCAN single point with band energies (20 atoms, 40 k-points, bands at 74 k-points): 32 s on 16 vCPUs (AMD EPYC).", "Our DFT code, r²SCAN single point with band energies, 2 runs (20 atoms, bands at 4 k-points): 17 s (32 k-points) and 30 s (40 k-points) on 4 vCPUs (AMD EPYC).", "Our DFT code, HSE06 single point with band energies (20 atoms, 32 k-points, bands at 1 k-point): 3.0 min on 32 vCPUs (AMD EPYC).", "Our DFT code, r²SCAN DFPT Γ-point phonons, permittivity and Born charges with their ground state (20 atoms, 90 k-points, further k-points of its own for the field's response): 4.6 min on 16 vCPUs (Intel Xeon).", "pydefect, finite-size charge corrections, 15 runs: 2 to 3 s each on 4 vCPUs, summing to 32 s.", "Its runs, timed or not, include those on the perfect crystal, and the semilocal search for the defect's structures."]}}